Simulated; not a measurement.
{"formula": "Y2CuAs", "space_group": "Amm2", "property": "relaxed structure and formation energy", "method": {"name": "r²SCAN", "program": "dft", "known_error": "On compounds other than oxides and halides in our tests, it missed measured formation enthalpies by 0.06 eV per atom and volumes by 1.6% on average. Its competing phases and elements may have used any of our builds. Put on one zero, their energies agreed within 0.13 meV per atom in nine of ten, but about one magnetic run in fifty ended in another state."}, "notes": ["A learned potential took the relaxation's first steps, and DFT finished it. No distortion of lower symmetry was looked for, except any that an order of spins or orbitals brings, so the crystal may be unstable against one.", "The hull is built from a list of measured and predicted phases of these elements, in the same method. Most of those were relaxed by a learned potential and then loosely by DFT, which in a few left the potential's cell as it was.", "In our tests the cohesive energies of 22 transition metals missed by 0.4 eV per atom on average, and a compound carries its elements' errors in proportion.", "The states at the Fermi level are averaged over about 0.1 eV.", "A label such as Y1 counts that element's sites, in the structure's order.", "The formation energy is relative to hcp Y (ferromagnetic in r²SCAN, unlike the real metal; the moments lower that metal by about 40 meV per Y atom), fcc Cu and black As (not its usual form).", "Our list of phases has no other structure of this formula, so none was compared.", "r²SCAN can give a metal moments that are too large, or that the real one lacks, and can choose the wrong order."], "caution": "Some of these results are doubtful; see the notes after them.", "values": {"formation_energy_eV_per_atom": -0.935, "energy_above_hull_meV_per_atom": 94, "cohesive_energy_eV_per_atom": 4.69, "band_gap_eV": 0.0, "states_at_fermi_level_per_eV_per_atom": 0.49, "unenhanced_sommerfeld_coefficient_mJ_per_K2_per_mol_of_atoms": 1.15, "density_g_per_cm3": 5.96, "volume_Å3_per_atom": 22.02, "magnetic_order": "ferromagnetic", "kind_of_order_is_decided_in_this_method": false, "net_moment_μB_per_formula_unit": 0.91, "dimensions_of_bonding": 3, "is_polar": true, "nearest_neighbours_Å": {"Cu–As": 2.59, "Y–As": 2.95, "Y–Cu": 2.95}, "neighbours": {"Y1": "4 As at 2.95 Å, 3 Cu (1 at 3.02 and 2 at 3.11 Å) and 6 Y (4 at 3.67 and 2 at 3.69 Å)", "Y2": "4 Cu at 2.95 Å, 3 As (1 at 3.06 and 2 at 3.08 Å) and 6 Y (4 at 3.67 and 2 at 3.69 Å)", "Cu": "2 As at 2.59 Å (103° apart) and 7 Y (4 at 2.95, 1 at 3.02 and 2 at 3.11 Å)", "As": "2 Cu at 2.59 Å (103° apart) and 7 Y (4 at 2.95, 1 at 3.06 and 2 at 3.08 Å)"}, "lowest_mixture_of_other_formulas": [{"formula": "YAs", "space_group": "Fm-3m", "share_of_atoms": 0.5, "formation_energy_eV_per_atom": -1.816, "structure_is_from": "the Materials Project"}, {"formula": "YCu", "space_group": "Pnma", "share_of_atoms": 0.5, "formation_energy_eV_per_atom": -0.242, "structure_is_from": "the Materials Project"}], "energy_above_that_mixture_meV_per_atom": 94}, "structure": {"cell": {"a": 4.051, "b": 4.029, "c": 10.791}, "sites": [["Y", "2a", 0, 0, 0], ["Y", "2b", 0.5, 0, 0.2863], ["Cu", "2a", 0, 0, 0.7197], ["As", "2b", 0.5, 0, 0.57]], "relaxed_in": "r²SCAN", "before_relaxation": {"source": "a calculated one from the Alexandria database", "space_group": "Amm2", "cell": {"a": 4.082, "b": 4.052, "c": 10.78}, "sites": [["Y", "2a", 0, 0, 0], ["Y", "2b", 0.5, 0, 0.2843], ["Cu", "2a", 0, 0, 0.7215], ["As", "2b", 0.5, 0, 0.5665]]}}, "notes_on_the_results": {"notes": ["Through its 4 As, Y1 shares edges with 6 Y, and corners with 12 Y (Y–As–Y 75 to 150°). Through its 3 As, Y2 shares edges with 2 Y, and corners with 14 Y (Y–As–Y 75 to 139°). That count leaves out Cu.", "The magnetic order is undecided, since the lowest states are too close to rank with confidence."]}, "run_times": {"relaxation_and_ground_state": ["The learned potential PET-MAD, first guess at the structure, which DFT may not use (4 atoms): 12 s on 4 vCPUs (Intel Xeon).", "r²SCAN single point, 10 runs: from 8 s (4 atoms, 120 k-points, spin-polarised) to 40 s (8 atoms, 240 k-points, spin-polarised, light settings) on 4 vCPUs, summing to 3.3 min.", "r²SCAN single point, 7 runs (spin-polarised): from 15 s (8 atoms, 300 k-points, light settings) to 2.6 min (16 atoms, 144 k-points, light settings) on 16 vCPUs (AMD EPYC), summing to 4.7 min.", "r²SCAN relaxation, 3 runs (spin-polarised): from 13 s (4 atoms, 400 k-points, 5 steps) to 61 s (4 atoms, 2,304 k-points, 5 steps) on 16 vCPUs (AMD EPYC), summing to 87 s.", "r²SCAN single point with band energies (4 atoms, 2,304 k-points, bands at 375 k-points, spin-polarised): 22 s on 16 vCPUs (AMD EPYC).", "Together these used 2.0 vCPU-hours."]}}